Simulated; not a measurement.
{"material": "WTeSe on PbFI", "family": "stacked monolayers of unlike semiconductors", "design": {"first": "PbFI", "second": "WTeSe"}, "what": "The band offsets of one monolayer on another. The barrier for an electron is the second sheet's conduction edge less the first's, and for a hole the first's valence edge less the second's. Where a sheet's two faces are of different elements, the one named last faces the other sheet. A polar sheet's free structure may be given either way up. No sheet's stability was tested. Structures are Cartesian, in Å.", "method": "Each free sheet is relaxed in r²SCAN+rVV10 within its structure type, after a rough relaxation in PBEsol. Its band edges against the vacuum are HSE06's, with r²SCAN's shift by spin–orbit coupling. A slightly strained common cell, relaxed in r²SCAN+rVV10, adds the dipole that joining makes. It stands for a twisted or incommensurate stack, on which the spacing and binding depend. The sheets' mixing of states and screening of each other are left out, as are excitons, and an alloy is one ordered cell. All is in VASP, without spin polarisation.", "check_against_measurements": {"summary": "No barrier for electrons was scored against a measurement in this family. Five between dichalcogenides of Mo, W or Pt were missed by 0.07 eV on average (Baranowski 2017, Li 2021, Catanzaro 2023, Zhao 2024, Zhang 2025). The one that was found for another sheet, from MoS₂ into BN, is converted from two measurements for holes that disagree (Xing 2020, Huberich 2026), and the calculation is 1.3 eV under their mean. The barrier for holes failed its check, mostly through doubtful measurements that it missed by up to 2.8 eV, as from WSe₂ into SnS₂ (Zribi 2019). It was 0.4 to 0.5 eV too small into BN from three dichalcogenides (Ulstrup 2019, Sushko 2020, Magorrian 2022), and 0.4 too large from MoSe₂ into PbI₂ (Xiao 2020). From WS₂ into GaS it is 0.97 eV, against 0.58 for stoichiometric GaS and 0.92 for a sulphur-poor film (Lu 2021). The least change below is a guess from those misses. No binding energy was checked.", "properties": {"barrier for electrons": {"bar": "unchecked", "least_change_taken_as_resolved": "0.6 eV"}}, "failed": {"barrier for holes": "an error in a change of 1.12 eV, against a bar of 0.35 and 1.07 for predicting no change, mostly through three doubtful measurements among nine"}}, "caution": "Some of these results are doubtful; see the notes after them.", "first": {"name": "PbFI", "formula": "PbIF", "structure_type": "square, like PbFCl", "edges_against_the_facing_vacuum_eV": {"r2SCAN": {"valence": -6.856, "conduction": -4.096}, "HSE06": {"valence": -7.173, "conduction": -3.957}, "HSE06_with_spin_orbit_shift": {"valence": -6.892, "conduction": -4.119}}, "edges_in_this_cell's_zone": ["0.31 Å⁻¹ from Γ", "Γ"], "gap_eV": 2.774, "least_direct_gap_eV": 3.157, "vacuum_rise_from_far_to_facing_side_eV": 0.0, "before_relaxing": {"symbols": ["I", "Pb", "F", "F", "Pb", "I"], "cell": [[3.944, 0.0, 0.0], [0.0, 3.944, 0.0], [0.0, 0.0, 20.2392]], "positions": [[0.0, 1.972, 7.0], [1.972, 0.0, 8.89], [0.0, 0.0, 10.1196], [1.972, 1.972, 10.1196], [0.0, 1.972, 11.3492], [1.972, 0.0, 13.2392]]}, "relaxed": {"symbols": ["I", "Pb", "F", "F", "Pb", "I"], "cell": [[4.173174, 0.0, 0.0], [0.0, 4.173174, 0.0], [0.0, 0.0, 20.123695]], "positions": [[0.0, 2.086587, 7.0], [2.086587, 0.0, 8.608933], [0.0, 0.0, 10.061847], [2.086587, 2.086587, 10.061847], [0.0, 2.086587, 11.514761], [2.086587, 0.0, 13.123695]]}}, "second": {"name": "WTeSe", "formula": "WTeSe", "structure_type": "trigonal prisms, like MoS₂", "edges_against_the_facing_vacuum_eV": {"r2SCAN": {"valence": -5.487, "conduction": -4.011}, "HSE06": {"valence": -5.675, "conduction": -3.876}, "HSE06_with_spin_orbit_shift": {"valence": -5.42, "conduction": -3.926}}, "edges_in_this_cell's_zone": ["K", "K"], "gap_eV": 1.493, "least_direct_gap_eV": 1.493, "vacuum_rise_from_far_to_facing_side_eV": 0.772, "before_relaxing": {"symbols": ["Se", "W", "Te"], "cell": [[3.3667, 0.0, 0.0], [-1.68335, 2.915648, 0.0], [0.0, 0.0, 17.626594]], "positions": [[-0.0, 1.943765, 7.0], [0.0, 0.0, 8.681272], [-0.0, 1.943765, 10.626594]]}, "relaxed": {"symbols": ["Se", "W", "Te"], "cell": [[3.420132, 0.0, 0.0], [-1.710066, 2.961921, 0.0], [0.0, 0.0, 17.471381]], "positions": [[-0.0, 1.974614, 7.0], [-0.0, 0.0, 8.614194], [-0.0, 1.974614, 10.471381]]}}, "alignment": "type II, with electrons in PbFI and holes in WTeSe, 1.20 eV apart", "barriers_from_first_into_second_eV": {"electron": 0.293, "hole": -1.573}, "stack": {"principal_strains": [[0.0127, -0.0176], [0.0186, -0.0123]], "spacing_A": 3.669, "rigid_binding_meV_per_A2": 12.87, "rise_of_second_sheet_by_the_dipole_eV": 0.101, "before_relaxing": {"symbols": ["I", "Pb", "F", "F", "Pb", "I", "I", "Pb", "F", "F", "Pb", "I", "I", "Pb", "F", "F", "Pb", "I", "I", "Pb", "F", "F", "Pb", "I", "I", "Pb", "F", "F", "Pb", "I", "I", "Pb", "F", "F", "Pb", "I", "I", "Pb", "F", "F", "Pb", "I", "I", "Pb", "F", "F", "Pb", "I", "I", "Pb", "F", "F", "Pb", "I", "I", "Pb", "F", "F", "Pb", "I", "Se", "W", "Te", "Se", "W", "Te", "Se", "W", "Te", "Se", "W", "Te", "Se", "W", "Te", "Se", "W", "Te", "Se", "W", "Te", "Se", "W", "Te", "Se", "W", "Te", "Se", "W", "Te", "Se", "W", "Te", "Se", "W", "Te", "Se", "W", "Te", "Se", "W", "Te", "Se", "W", "Te", "Se", "W", "Te", "Se", "W", "Te"], "cell": [[9.191247, 0.0, 0.0], [0.318165, 18.851015, 0.0], [0.0, 0.0, 27.069076]], "positions": [[6.688404, 15.080812, 7.0], [3.946939, 16.023363, 8.608933], [5.801096, 16.965913, 10.061847], [4.834247, 14.138261, 10.061847], [6.688404, 15.080812, 11.514761], [3.946939, 16.023363, 13.123695], [8.463021, 11.310609, 7.0], [5.721555, 12.25316, 8.608933], [7.575712, 13.19571, 10.061847], [6.608863, 10.368058, 10.061847], [8.463021, 11.310609, 11.514761], [5.721555, 12.25316, 13.123695], [2.980089, 13.19571, 7.0], [0.238623, 14.138261, 8.608933], [2.092781, 15.080812, 10.061847], [1.125932, 12.25316, 10.061847], [2.980089, 13.19571, 11.514761], [0.238623, 14.138261, 13.123695], [4.754706, 9.425507, 7.0], [2.01324, 10.368058, 8.608933], [3.867397, 11.310609, 10.061847], [2.900548, 8.482957, 10.061847], [4.754706, 9.425507, 11.514761], [2.01324, 10.368058, 13.123695], [6.529322, 5.655304, 7.0], [3.787856, 6.597855, 8.608933], [5.642014, 7.540406, 10.061847], [4.675164, 4.712754, 10.061847], [6.529322, 5.655304, 11.514761], [3.787856, 6.597855, 13.123695], [8.303938, 1.885101, 7.0], [5.562473, 2.827652, 8.608933], [7.41663, 3.770203, 10.061847], [6.449781, 0.942551, 10.061847], [8.303938, 1.885101, 11.514761], [5.562473, 2.827652, 13.123695], [1.04639, 7.540406, 7.0], [7.496171, 8.482957, 8.608933], [0.159082, 9.425507, 10.061847], [8.383479, 6.597855, 10.061847], [1.04639, 7.540406, 11.514761], [7.496171, 8.482957, 13.123695], [2.821007, 3.770203, 7.0], [0.079541, 4.712754, 8.608933], [1.933699, 5.655304, 10.061847], [0.966849, 2.827652, 10.061847], [2.821007, 3.770203, 11.514761], [0.079541, 4.712754, 13.123695], [4.595623, -0.0, 7.0], [1.854158, 0.942551, 8.608933], [3.708315, 1.885101, 10.061847], [3.05963, 17.908464, 10.061847], [4.595623, -0.0, 11.514761], [1.854158, 0.942551, 13.123695], [1.205473, 16.965913, 7.0], [7.655254, 17.908464, 8.608933], [0.0, 0.0, 10.061847], [8.542562, 16.023363, 10.061847], [1.205473, 16.965913, 11.514761], [7.655254, 17.908464, 13.123695], [7.246416, 16.063993, 16.597695], [6.556726, 17.912132, 18.211889], [7.246416, 16.063993, 20.069076], [0.721046, 13.846226, 16.597695], [9.222603, 15.694365, 18.211889], [0.721046, 13.846226, 20.069076], [3.983731, 14.95511, 16.597695], [3.294041, 16.803248, 18.211889], [3.983731, 14.95511, 20.069076], [6.649607, 12.737343, 16.597695], [5.959918, 14.585482, 18.211889], [6.649607, 12.737343, 20.069076], [9.315484, 10.519577, 16.597695], [8.625795, 12.367715, 18.211889], [9.315484, 10.519577, 20.069076], [3.386922, 11.62846, 16.597695], [2.697233, 13.476599, 18.211889], [3.386922, 11.62846, 20.069076], [6.052799, 9.410694, 16.597695], [5.36311, 11.258832, 18.211889], [6.052799, 9.410694, 20.069076], [8.718676, 7.192927, 16.597695], [8.028986, 9.041066, 18.211889], [8.718676, 7.192927, 20.069076], [2.790114, 8.30181, 16.597695], [2.100425, 10.149949, 18.211889], [2.790114, 8.30181, 20.069076], [5.455991, 6.084044, 16.597695], [4.766301, 7.932183, 18.211889], [5.455991, 6.084044, 20.069076], [8.121868, 3.866277, 16.597695], [7.432178, 5.714416, 18.211889], [8.121868, 3.866277, 20.069076], [2.193306, 4.975161, 16.597695], [1.503617, 6.823299, 18.211889], [2.193306, 4.975161, 20.069076], [4.859183, 2.757394, 16.597695], [4.169493, 4.605533, 18.211889], [4.859183, 2.757394, 20.069076], [7.525059, 0.539628, 16.597695], [6.83537, 2.387766, 18.211889], [7.525059, 0.539628, 20.069076], [1.596498, 1.648511, 16.597695], [0.906808, 3.49665, 18.211889], [1.596498, 1.648511, 20.069076], [4.580539, 18.281759, 16.597695], [3.572685, 1.278883, 18.211889], [4.580539, 18.281759, 20.069076], [1.317854, 17.172876, 16.597695], [0.31, 0.17, 18.211889], [1.317854, 17.172876, 20.069076]]}, "relaxed": {"symbols": ["I", "Pb", "F", "F", "Pb", "I", "I", "Pb", "F", "F", "Pb", "I", "I", "Pb", "F", "F", "Pb", "I", "I", "Pb", "F", "F", "Pb", "I", "I", "Pb", "F", "F", "Pb", "I", "I", "Pb", "F", "F", "Pb", "I", "I", "Pb", "F", "F", "Pb", "I", "I", "Pb", "F", "F", "Pb", "I", "I", "Pb", "F", "F", "Pb", "I", "I", "Pb", "F", "F", "Pb", "I", "Se", "W", "Te", "Se", "W", "Te", "Se", "W", "Te", "Se", "W", "Te", "Se", "W", "Te", "Se", "W", "Te", "Se", "W", "Te", "Se", "W", "Te", "Se", "W", "Te", "Se", "W", "Te", "Se", "W", "Te", "Se", "W", "Te", "Se", "W", "Te", "Se", "W", "Te", "Se", "W", "Te", "Se", "W", "Te", "Se", "W", "Te"], "cell": [[9.191247, 0.0, 0.0], [0.318165, 18.851015, 0.0], [0.0, 0.0, 27.264851]], "positions": [[6.688553, 15.080649, 7.000098], [3.946786, 16.023482, 8.616162], [5.801556, 16.965159, 10.065292], [4.833694, 14.138019, 10.066265], [6.689638, 15.081958, 11.523278], [3.946146, 16.028709, 13.128875], [8.463017, 11.310588, 7.000012], [5.721676, 12.253248, 8.615957], [7.575726, 13.195049, 10.065119], [6.60857, 10.368615, 10.064891], [8.463135, 11.309965, 11.523056], [5.715899, 12.250074, 13.129505], [2.979887, 13.195773, 7.000094], [9.42983, 14.13848, 8.616408], [2.092733, 15.081119, 10.065179], [1.1264, 12.253193, 10.065268], [2.980932, 13.195194, 11.523028], [9.424688, 14.140614, 13.122704], [4.754733, 9.425497, 7.000125], [2.013238, 10.368122, 8.615929], [3.866609, 11.31159, 10.065249], [2.901065, 8.482466, 10.064619], [4.754495, 9.426055, 11.524145], [2.013799, 10.366833, 13.135864], [6.529469, 5.655212, 7.000108], [3.787759, 6.598098, 8.615808], [5.642383, 7.539326, 10.065744], [4.674996, 4.71301, 10.066588], [6.529429, 5.655165, 11.523631], [3.786485, 6.597937, 13.135861], [8.303983, 1.885165, 7.000022], [5.562571, 2.827398, 8.616124], [7.417546, 3.770192, 10.064913], [6.449999, 0.943144, 10.064498], [8.302577, 1.884804, 11.522772], [5.569171, 2.828508, 13.124193], [1.046395, 7.540421, 7.0], [7.496231, 8.482748, 8.616004], [9.350171, 9.426076, 10.066461], [8.382775, 6.597239, 10.06477], [1.046429, 7.540463, 11.524317], [7.497265, 8.483529, 13.134749], [2.82091, 3.770373, 7.000104], [9.270706, 4.712741, 8.615919], [1.933879, 5.654846, 10.065186], [0.967686, 2.828682, 10.065116], [2.820296, 3.77107, 11.52286], [9.273541, 4.715109, 13.133719], [4.595617, 5.6e-05, 7.000143], [1.854146, 0.94254, 8.616363], [3.708005, 1.886271, 10.065458], [3.060285, 17.907761, 10.064358], [4.594899, -0.001431, 11.523437], [1.856644, 0.937229, 13.124554], [1.205483, 16.965918, 7.000022], [7.655349, 17.908257, 8.616172], [-0.000228, -0.000194, 10.066339], [8.541513, 16.023013, 10.064481], [1.206034, 16.966439, 11.523288], [7.654591, 17.906678, 13.132528], [7.24984, 16.061308, 16.7952], [6.548993, 17.911389, 18.406899], [7.250183, 16.064925, 20.26249], [0.729627, 13.843898, 16.810881], [9.214386, 15.694047, 18.409337], [0.724367, 13.847105, 20.264851], [3.989156, 14.950331, 16.804429], [3.285778, 16.802583, 18.406688], [3.987324, 14.956415, 20.264035], [6.65836, 12.740273, 16.804847], [5.952313, 14.585184, 18.412407], [6.653168, 12.737487, 20.264207], [9.317839, 10.520727, 16.795413], [8.618351, 12.366252, 18.41321], [9.318954, 10.518901, 20.262048], [3.392353, 11.630806, 16.796614], [2.691106, 13.474518, 18.414547], [3.390774, 11.628029, 20.263029], [6.05418, 9.413246, 16.797191], [5.354417, 11.259449, 18.4097], [6.056563, 9.410912, 20.261712], [8.725559, 7.192101, 16.797012], [8.020234, 9.039938, 18.40772], [8.722648, 7.193533, 20.262052], [2.793476, 8.303211, 16.796686], [2.091653, 10.149802, 18.407396], [2.793761, 8.302579, 20.261858], [5.46339, 6.083216, 16.796541], [4.757518, 7.931318, 18.408182], [5.460147, 6.084568, 20.262359], [8.122641, 3.86362, 16.800777], [7.425067, 5.713315, 18.409811], [8.125101, 3.866436, 20.26419], [2.198422, 4.974343, 16.796504], [1.495834, 6.822341, 18.408789], [2.196947, 4.976073, 20.262984], [4.859629, 2.757378, 16.809225], [4.160823, 4.606076, 18.411033], [4.862632, 2.757819, 20.264329], [7.529705, 0.544271, 16.798913], [6.826741, 2.386758, 18.412514], [7.529093, 0.539006, 20.262427], [1.599314, 1.653947, 16.808406], [0.897158, 3.497455, 18.412161], [1.599831, 1.648359, 20.264126], [4.585732, 18.283509, 16.79279], [3.563287, 1.277385, 18.412198], [4.584733, 18.281422, 20.261156], [1.322249, 17.171837, 16.791981], [0.301921, 0.168933, 18.409524], [1.321983, 17.173043, 20.261442]]}}, "notes_on_the_results": {"warnings": ["One barrier is too near zero for this method to settle the type of alignment."]}, "run_times": ["r²SCAN+rVV10 relaxation of a free sheet in VASP, on 8×8 k-points (6 atoms): 1,431 s on 16 vCPUs (AMD EPYC).", "r²SCAN and HSE06 bands of a free sheet in VASP, on 12×12 k-points (6 atoms): 859 s on 16 vCPUs (AMD EPYC).", "r²SCAN bands of a free sheet with spin–orbit coupling in VASP, on 24×24 k-points (6 atoms): 965 s on 16 vCPUs (AMD EPYC).", "r²SCAN+rVV10 relaxation of a free sheet in VASP, on 9×9 k-points (3 atoms): 325 s on 16 vCPUs (Intel Xeon).", "r²SCAN and HSE06 bands of a free sheet in VASP, on 18×18 k-points (3 atoms): 241 s on 16 vCPUs (Intel Xeon).", "r²SCAN bands of a free sheet with spin–orbit coupling in VASP, on 36×36 k-points (3 atoms): 333 s on 16 vCPUs (AMD EPYC).", "r²SCAN+rVV10 search for the stack's spacing in VASP, on 3×2 k-points (111 atoms): 5,736 s on 60 vCPUs (Intel Xeon).", "r²SCAN+rVV10 relaxation of the stack in VASP, on 3×2 k-points (111 atoms): 3,058 s on 60 vCPUs (Intel Xeon).", "r²SCAN+rVV10 energy and dipole of the stack in VASP, on 3×2 k-points (111 atoms): 3,008 s on 60 vCPUs (AMD EPYC).", "r²SCAN+rVV10 energy and dipole of the stack's lower sheet in VASP, on 3×2 k-points (60 atoms): 553 s on 60 vCPUs (Intel Xeon).", "r²SCAN+rVV10 energy and dipole of the stack's upper sheet in VASP, on 3×2 k-points (51 atoms): 588 s on 60 vCPUs (Intel Xeon)."]}